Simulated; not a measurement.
{"formula": "CaPH", "space_group": "P2_1/m", "property": "refractive index and optical absorption", "method": {"name": "r²SCAN by independent particles, moved to HSE06's gap, without excitons, local fields, phonons or spin–orbit coupling", "program": "dft", "known_error": "In our tests on 54 crystals with direct gaps over 1.2 eV, it missed the refractive index measured below the gap by 3% on average, while Abbe numbers were about a quarter too high, and absorption near the edge was often only half the measured."}, "notes": ["The onsets share the error of HSE06's gap. In our tests on 150 semiconductors to which it gave 1 to 4 eV, HSE06 missed the measured gap by 0.3 eV on average, and was up to about 1 eV too narrow in ionic ones."], "caution": "Some of these results are doubtful; see the notes after them.", "structure": {"cell": {"a": 4.056, "b": 4.418, "c": 5.989, "beta": 97.14}, "sites": [["Ca", "2e", 0.2473, 0.25, 0.2484], ["P", "2e", 0.263, 0.25, 0.7575], ["H", "2e", 0.9574, 0.25, 0.6074]], "relaxed_in": "r²SCAN", "starting_structure": "a calculated one from the Alexandria database"}, "values": {"refractive_index_at_long_wavelengths": 2.51, "electronic_permittivity": 6.3, "refractive_index_at_589_nm": 2.79, "refractive_index_at_589_nm_by_polarisation": {"at 41° from a": 2.73, "along b": 2.82, "at 34° from c": 2.84}, "birefringence_at_long_wavelengths": 0.054, "birefringence_at_589_nm": 0.112, "abbe_number": null, "onset_of_direct_absorption_at_1_per_μm_eV": 2.64, "onset_above_band_gap_eV": 1.36, "onset_of_direct_absorption_at_10_per_μm_eV": 2.81, "direct_absorption_at_589_nm_per_μm": 0.22, "efficiency_of_an_ideal_solar_cell_0.5_μm_thick_by_direct_absorption_percent": 7.3}, "ground_state": {"method": "r²SCAN", "program": "dft", "energy_above_hull_meV_per_atom": 0, "magnetic_order": "none"}, "notes_on_the_results": {"notes": ["Every transition is moved up by 0.45 eV, which makes the least direct gap 1.47 eV, as in HSE06. The band gap in HSE06 is 1.28 eV, and without phonons nothing is absorbed between the two.", "The transition across r²SCAN's least direct gap, at Γ, is forbidden or nearly so: its Kane energy 2|p|²/m is under 0.01 eV. The first transition at that point whose mean Kane energy is 1 eV or more lies 1.36 eV higher.", "Direct absorption that is under 1 per μm, but can still matter in a thick piece, begins at the least direct gap of 1.47 eV.", "The polarisations' onsets lie close together: their spread, from where one reaches 1 per μm to where all do, is 0.03 eV.", "Up to 8 eV, the mean ε₂, smoothed by 0.1 eV, has peaks of 7.0 at 3.5 eV and 8.7 at 6.3 eV.", "Light of 589 nm lies above the direct gap, so the index there is the real part of a complex one, which we haven't tested and which can change fast with the wavelength. The mean index rises by 0.3664 from 656 to 486 nm, for an Abbe number of 4.9, which doesn't count, since the crystal absorbs at or near those wavelengths.", "Sunlight (AM1.5G) offers 36.3 mA/cm² above the band gap of 1.28 eV, of which a film 500 nm thick on a mirror, with no reflection at its front, absorbs 8.4 by direct transitions. With only the radiative loss of a perfect absorber with that gap, a film's efficiency would be 7.3%.", "The remaining notes are on the crystal's structure and ground state.", "At its size, the gap in r²SCAN is typically 20 to 40% too narrow, by our tests, and can be under half the real one."]}, "run_times": {"this_property": ["HSE06 single point with band energies (6 atoms, 126 k-points, bands at 3 k-points): 5 s on 16 vCPUs (AMD EPYC).", "r²SCAN single point with independent-particle optics (6 atoms, 280 k-points, 140-point k-mesh for the optics, 48 bands, k·p interpolation between the k-points): 24 s on 4 vCPUs (AMD EPYC).", "r²SCAN single point with independent-particle optics (6 atoms, 280 k-points, 1 k-point for the optics, 19 empty bands): 8 s on 4 vCPUs (AMD EPYC).", "Together these used 3.5 vCPU-minutes."]}}